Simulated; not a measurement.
{"formula": "OsSi", "space_group": "P2_13", "property": "the band gap in LAK, TASK, mTASK or HLE17, semilocal stand-ins for a hybrid", "method": {"name": "a meta-GGA made for gaps, starting from the crystal as relaxed in r²SCAN", "program": "VASP 6.6.1", "settings": {"functional": "TASK"}, "run_in": "TASK", "in_general": "Each meta-GGA is self-consistent on the ground state's structure and magnetic order, without spin–orbit coupling. In our tests against measured gaps, mean errors for s–p semiconductors and wide-gap insulators were: TASK +0.1 and −0.5 eV, mTASK +0.4 and +0.5, LAK −0.2 and −2.4, HLE17 −0.3 and −1.7, and r²SCAN −0.6 and −2.5. All were low for oxides with empty d shells, and TASK averaged −0.7 in oxides and fluorides. VASP gives the levels, and our own scripts find the band edges. Any check in GPAW calls Libxc through a wrapper of our own for LAK and HLE17, and makes some of its PAW files afresh."}, "values": {"band_gap_in_TASK_in_eV": 0.69, "excess_of_the_least_direct_gap_over_the_band_gap_in_TASK_in_eV": 0.06}, "structure": {"cell": {"a": 4.758}, "sites": [["Os", "4a", 0.1264, 0.1264, 0.1264], ["Si", "4a", 0.4145, 0.4145, 0.4145]], "relaxed_in": "r²SCAN", "starting_structure": "a measured one from the Crystallography Open Database"}, "notes_on_the_results": {"notes": ["Band gap in TASK, by VASP, on the structure that r²SCAN gave: 0.69 eV, indirect, from a point near k = (0.29, 0, 0) to a point near k = (0.4, 0.05, 0). At their nearest, the two edges' k-points lie 0.16 Å⁻¹ apart. The least direct gap is 0.75 eV, at a point near k = (0.35, 0.03, 0). Here k is in the reciprocal axes of the conventional cell.", "Band gap in r²SCAN itself, by our DFT code in the ground state: 0.61 eV, indirect, from a point near k = (0.29, 0, 0) to a point near k = (0.4, 0.04, 0)."]}, "run_times": {"this_calculation": ["VASP, TASK ground state and band-edge search (8 atoms, 250 k-points): 92 s on 16 vCPUs (AMD EPYC)."]}}